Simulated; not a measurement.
{"formula": "V2MoRh3", "space_group": "P4/mmm", "property": "orbital make-up of the electronic states", "method": {"name": "r²SCAN, with Löwdin's projections of the states", "program": "our DFT code", "known_error": "In our tests on 61 crystals, our DFT code and VASP agreed within 0.05 eV on a centre and 1 point on a share nine times in ten, but another choice of orbitals often changes a share by 10 to 60% of itself, and typically moves a centre by 0.1 eV, or by 0.3 for an early metal's d and 0.7 for a metal's p."}, "notes": ["Our DFT code projects the states on free atoms' orbitals, made orthogonal by Löwdin's method, and our own script averages over energy, so counts and shares are approximate.", "A shell's centre is the mean energy of the middle 80% of its filled states, over all its element's atoms, and its marks are the means around their 10% and 90% points. Its count includes its share of the bonds, so a formally empty shell has one too.", "Energies are from the Fermi level, and states are counted down to −12 eV, or −17 for V 3d and Mo 4d. A shell may have gaps between its marks, so its centre is a mean and needn't be a level. Weight in a distant band can pull a mark far out, and the centre too.", "Densities of states are of both spins, and are converged to about 5%, except beside narrow peaks and in dips. Those at the Fermi level are averaged over about 0.1 eV, so beside a steep edge they take in its tail.", "The rest of the states lies in shells that aren't named, such as most elements' outer s, or in no orbital, as between the atoms. Most metals' empty p shells aren't projected on, so their neighbours' counts and shares take in part of that weight."], "values": {"filled_shells": {"V 3d": {"electrons_per_atom": 3.8, "centre_eV": -1.94, "lower_mark_eV": -4.6, "upper_mark_eV": -0.2}, "Mo 4d": {"electrons_per_atom": 5.2, "centre_eV": -2.79, "lower_mark_eV": -5.2, "upper_mark_eV": -0.6}, "Rh 4d": {"electrons_per_atom": 8.2, "centre_eV": -3.24, "lower_mark_eV": -5.1, "upper_mark_eV": -1.2}}, "states_at_the_fermi_level_per_eV_per_atom": 0.91, "mean_states_per_eV_per_atom_in_ranges_from_the_fermi_level": {"−1.5 to 0 eV": 1.06, "−0.3 to 0 eV": 0.94, "0 to 0.3 eV": 0.85, "0 to 1.5 eV": 1.06}, "shares_at_the_fermi_level_percent": {"V 3d": 55, "Rh 4d": 22, "Mo 4d": 13, "the rest": 10}, "states_at_the_fermi_level_per_eV_per_atom_of_its_element": {"V 3d": 1.5, "Mo 4d": 0.71, "Rh 4d": 0.39}}, "structure": {"cell": {"a": 2.72, "c": 11.156}, "sites": [["V", "2g", 0, 0, 0.3373], ["Mo", "1a", 0, 0, 0], ["Rh", "1d", 0.5, 0.5, 0.5], ["Rh", "2h", 0.5, 0.5, 0.1765]], "relaxed_in": "r²SCAN", "starting_structure": "a calculated one from the Alexandria database"}, "ground_state": {"method": "r²SCAN", "program": "our DFT code", "energy_above_hull_meV_per_atom": 35, "magnetic_order": "none"}, "notes_on_the_results": {"notes": ["Within 1.5 eV of the Fermi level the density of states, per eV and atom and averaged over about 0.1 eV, is highest (1.78) at +1.10 eV. Within 1.5 eV of the Fermi level it is lowest (0.64) at +0.50 eV."]}, "run_times": {"this_property": ["Our DFT code, r²SCAN single point with density of states (6 atoms, 676 k-points, 3,456-point k-mesh for the density of states): 31 s on 4 vCPUs (AMD EPYC)."]}}